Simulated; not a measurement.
{"formula": "AgXeF9", "space_group": "I4/m", "property": "orbital make-up of the electronic states", "method": {"name": "r²SCAN+rVV10, with Löwdin's projections of the states", "program": "our DFT code", "known_error": "In our tests on 61 crystals, our DFT code and VASP agreed within 0.05 eV on a centre and 1 point on a share nine times in ten, but another choice of orbitals often changes a share by 10 to 60% of itself, and typically moves a centre by 0.1 eV, or by 0.3 for an early metal's d and 0.7 for a metal's p."}, "notes": ["Our DFT code projects the states on free atoms' orbitals, made orthogonal by Löwdin's method, and our own script averages over energy, so counts and shares are approximate.", "A shell's centre is the mean energy of the middle 80% of its filled states, over all its element's atoms, and its marks are the means around their 10% and 90% points. Its count includes its share of the bonds, so a formally empty shell has one too.", "What a shell has below the lowest energy that is counted, as in the 2s bands of N, O and F, is left out, so its count can be short.", "Energies are from the valence-band top, and states are counted down to −12 eV. A shell may have gaps between its marks, so its centre is a mean and needn't be a level. Weight in a distant band can pull a mark far out, and the centre too.", "The shares of the highest filled and the lowest empty state are means over any states that are degenerate with them. Those within 0.3 eV can differ, since a flatter band nearby can outweigh that state.", "The rest of the states lies in shells that aren't named, such as most elements' outer s, or in no orbital, as between the atoms. Most metals' empty p shells aren't projected on, so their neighbours' counts and shares take in part of that weight.", "These states are calculated without spin–orbit coupling, which would split Xe 5p.", "The remaining notes are on the crystal's structure and ground state.", "r²SCAN+rVV10 puts Cu's and Ag's filled d levels too high, so such a compound's gap is typically 1 to 2 eV too narrow, and can close."], "values": {"filled_shells": {"Ag 4d": {"electrons_per_atom": 8.9, "centre_eV": -2.93, "lower_mark_eV": -5.4, "upper_mark_eV": -0.4}, "Xe 5p": {"electrons_per_atom": 2.2, "centre_eV": -8.11, "lower_mark_eV": -8.4, "upper_mark_eV": -5.2}, "F 2p": {"electrons_per_atom": 5.5, "centre_eV": -3.09, "lower_mark_eV": -6.0, "upper_mark_eV": -0.9}}, "shares_within_0.3_eV_of_the_valence_band_top_percent": {"F 2p": 60, "Ag 4d": 38, "the rest": 2}, "shares_within_0.3_eV_of_the_conduction_band_bottom_percent": {"F 2p": 53, "Ag 4d": 42, "Xe 5p": 2, "the rest": 3}, "shares_of_the_highest_filled_state_percent": {"F 2p": 61, "Ag 4d": 37, "the rest": 2}, "shares_of_the_lowest_empty_state_percent": {"F 2p": 52, "Ag 4d": 43, "Xe 5p": 3, "the rest": 3}}, "structure": {"cell": {"a": 5.499, "c": 20.096}, "sites": [["Ag", "4c", 0, 0.5, 0], ["Xe", "4e", 0, 0, 0.1545], ["F", "4e", 0, 0, 0.2467], ["F", "16i", 0.137, 0.3035, 0.1743], ["F", "16i", 0.1616, 0.6963, 0.0657]], "relaxed_in": "r²SCAN+rVV10", "starting_structure": "a calculated one from the Materials Project"}, "ground_state": {"method": "r²SCAN+rVV10", "program": "our DFT code", "energy_above_hull_meV_per_atom": 0, "magnetic_order": "none"}, "run_times": {"this_property": ["Our DFT code, r²SCAN+rVV10 single point with density of states (22 atoms, 5×5×5 k-mesh, 11×11×11 k-mesh for the density of states): 47 s on 16 vCPUs (AMD EPYC)."]}}